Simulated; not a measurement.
{"formula": "WO3", "space_group": "P2_1/c", "property": "a dopant's or impurity's charge states, levels and formation energy", "of": {"defect": "interstitial H"}, "series": ["Guests between the atoms in WO3 (P2_1/c)", "H between the atoms in different crystals"], "results": {"r²SCAN": {"method": {"name": "r²SCAN supercell at one k-point, searched from several starting structures in PBEsol, corrected for its size, and set against HSE06's band edges, with the energies of the states that are stable or nearly so from a larger supercell of 160 atoms", "program": "VASP 6.6.1 for the supercells and the alignment of the band edges, and our DFT code for the host's permittivities, gap in HSE06 and competing phases, with our own scripts for the search, the relaxations and the size correction", "known_error": "As it's run here, 10 levels of interstitial hydrogen were 0.07 eV from measured ones on average, or 25% of their mean depth, and mostly too deep. The tests of the method as it's run here weren't blind: the calculation, and our rules for which values count, were refined after results on those cases had been seen, though nothing was fitted to them. With earlier builds and no larger supercell, a blind test passed our mark on hydrogen in eight semiconductors, whose depths were 0.07 eV from measured ones on average (17% of the mean depth). In wide gaps hydrogen came out deep where a shallow state is also seen. Formation energies were checked only for 8 interstitial 3d metals in Si, and were 0.43 eV (16%) from measured ones on average, and mostly too low.", "formation_energies": "They are VASP's, all raised by 0.01 eV, which is our DFT code's difference from it on single points at a charge of +1, each with its own elements. That is because VASP's PAW files here are lighter."}, "values": {"host_band_gap_in_HSE06_eV": 3.1, "stable_charges": [1, 0], "transition_levels": [{"charges": "+1/0", "rests_on": "a hydrogen-like model with r²SCAN's band mass", "above_valence_band_eV": 3.09, "below_conduction_band_eV": 0.01, "kind": "shallow donor"}], "formation_energy_with_fermi_level_at_valence_band_top_eV": {"+1": -2.5, "0": 0.59}, "formation_energy_with_fermi_level_in_mid_gap_eV": -0.95, "growth_for_these_energies": {"favours_the_defect": "most", "chemical_potentials_from_elements_at_0_K_eV": {"H": -0.71}, "in_equilibrium_with": ["H₂ gas at 1000 K and 1 bar"]}}, "bader_charges": {"method": "Bader's partition of r²SCAN's density in our DFT code, on VASP's structures and spins, in units of e. They are usually much smaller than formal charges.", "by_the_cell's_charge": {"+1": {"guest": 0.64, "nearest_neighbours": [{"element": "O", "count": 1, "mean_charge": -1.23, "in_the_perfect_crystal": -1.09}]}}}, "second_code": {"method": "Our DFT code repeated the stable states in r²SCAN as single points on VASP's structures and spins, with its own PAW files and its own energies of the elements. It then searched each for a lower electronic state, with the spin free and the atoms held. The structures, the band edges, any change in a larger supercell and any hydrogen-like estimate are taken from the first calculation, so those aren't checked.", "formation_energy_from_the_elements_in_mid_gap": {"VASP_eV": -1.67, "dft_eV": -1.66, "difference_as_percent": 0.5}, "search_by_charge": {"+1": "It found no state more than 0.05 eV lower."}}}, "HSE06": {"method": {"name": "HSE06 supercell at one k-point, with the atoms relaxed from where r²SCAN left them after a search in PBEsol, and corrected for its size, with r²SCAN's changes of energy in a larger supercell of 160 atoms", "program": "Our DFT code, after the semilocal runs in VASP 6.6.1, with our own scripts for the search, the relaxations and the size correction", "known_error": "As it's run here, 10 levels of interstitial hydrogen were 0.06 eV from measured ones on average, or 23% of their mean depth. The tests of the method as it's run here weren't blind: the calculation, and our rules for which values count, were refined after results on those cases had been seen, though nothing was fitted to them. With an earlier build of VASP, no larger supercell and the atoms held, a blind test passed our mark on hydrogen in eight semiconductors, whose depths were 0.09 eV from measured ones on average (20% of the mean depth). In wide gaps hydrogen came out deep where a shallow state is also seen."}, "values": {"host_band_gap_eV": 3.17, "stable_charges": [1, 0], "transition_levels": [{"charges": "+1/0", "above_valence_band_eV": 2.95, "below_conduction_band_eV": 0.21, "doubt": "One of its states may have a widely spread carrier, so it is less sure"}]}}, "DD-RSH-CAM": {"method": {"name": "DD-RSH-CAM supercell at one k-point, with the atoms relaxed from where r²SCAN left them after a search in PBEsol, and corrected for its size, with r²SCAN's changes of energy in a larger supercell of 160 atoms", "program": "Our DFT code, after the semilocal runs in VASP 6.6.1, with our own scripts for the search, the relaxations and the size correction", "known_error": "As it's run here, 10 levels of interstitial hydrogen were 0.18 eV from measured ones on average, or 67% of their mean depth, and mostly too deep. We count that as a miss. The tests of the method as it's run here weren't blind: the calculation, and our rules for which values count, were refined after results on those cases had been seen, though nothing was fitted to them. With an earlier build of VASP, no larger supercell and the atoms held, a blind test passed our mark on hydrogen in eight semiconductors, whose depths were 0.13 eV from measured ones on average (29% of the mean depth). In wide gaps hydrogen came out deep where a shallow state is also seen."}, "values": {"host_band_gap_eV": 3.86, "stable_charges": [1, 0], "transition_levels": [{"charges": "+1/0", "above_valence_band_eV": 3.38, "below_conduction_band_eV": 0.48, "doubt": "One of its states may have a widely spread carrier, so it is less sure"}]}}}, "agreement": "The functionals r²SCAN, HSE06 and DD-RSH-CAM agree that this defect can turn positive (a donor level), and that it is stable at a charge of +1 and 0. A level counts here however deep it is, and needn't dope the crystal. The one level that can be compared is (+1/0): r²SCAN, HSE06 and DD-RSH-CAM put it 100%, 93% and 88% of the way up their gaps, and differ by 12% of the gap. In r²SCAN it is taken as shallow, with a hydrogen-like model's depth. These results aren't independent: the hybrids start from r²SCAN's structures and spins, or from each other's, and try no other charge, and r²SCAN takes HSE06's band edges.", "formation_energy_from_the_elements_in_mid_gap": {"about": "The guest comes from its element at 0 K, and any atom that it replaces returns to its own, so no compound limits their chemical potentials. The Fermi level is in the middle of HSE06's gap, and each method has its own lowest charge there. The elements have r²SCAN's structures and magnetic orders in each method, but for weak moments and moves worth under 0.05 eV, and any change that r²SCAN found in a larger supercell is added in each. Unless it's noted otherwise, the r²SCAN and rev-vdW-DF2 values are VASP's, shifted by our DFT code's difference from it on single points in r²SCAN. The HSE06 value comes from the same code and supercells as its levels, with no dispersion forces. The rev-vdW-DF2 value comes from single points in VASP on r²SCAN's structures and spins, at each charge within 0.5 eV of the lowest in r²SCAN. HSE06's and rev-vdW-DF2's formation energies haven't been checked against measurements.", "r²SCAN": {"program": "VASP, shifted towards our DFT code", "charge": 1, "energy_eV": -1.66}, "HSE06": {"program": "our DFT code", "charge": 1, "energy_eV": -1.7, "by_charge_with_fermi_level_at_valence_band_top_eV": {"+1": -3.28, "0": -0.33}}, "rev-vdW-DF2": {"program": "VASP, shifted towards our DFT code", "charge": 1, "energy_eV": -1.69}, "agreement": {"on_the_sign": "they agree", "spread_eV": 0.04, "spread_as_percent_of_the_mean_size": 2}}, "explaining_quantities": {"about": "These are for the first supercell, and the charges that came out stable, except those whose energy is only an estimate. Each functional relaxes from the last one's structure, and stops once it's predicted to gain under 8 meV more (16 in r²SCAN, after its first step), so distances may be a few hundredths of an Å off its own minimum, or still the last one's. One k-point can split bonds that should be equal, by as much as 6% for a soft centre in a narrow gap, and so a splitting of that size doesn't show a real distortion. A guest's move off its site may be false too. Orbitals are Kohn–Sham ones at the supercell's one k-point, which misses the band edges, and count from that functional's own valence-band top with no correction for the cell's charge, so they aren't transition levels. The nearest atoms needn't all be bonded.", "host_band_edges_on_r²SCAN's_structure_with_the_mean_potentials_aligned": {"r²SCAN": {"valence_band_top_eV": 0.0, "conduction_band_bottom_eV": 2.1}, "HSE06": {"valence_band_top_eV": -0.67, "conduction_band_bottom_eV": 2.43}}, "host_static_permittivity_in_r²SCAN_principal_values": [10.3, 37.6, 60.6], "r²SCAN": {"moments_and_shares": "within VASP's atomic spheres", "by_charge": {"+1": {"nearest_atoms_Å": {"O": [1.0, 1.73, 2.25, 2.26]}, "largest_move_of_a_host_atom_Å": 0.27, "the_cell's_moment_μB": 0, "highest_filled_orbital": {"eV": -0.04, "percent_on_the_guest": 0}, "lowest_empty_orbital": {"eV": 2.45, "percent_on_the_guest": 0}}}}, "HSE06": {"moments_and_shares": "Hirshfeld's and Voronoi's, in our DFT code", "by_charge": {"+1": {"nearest_atoms_Å": {"O": [0.97, 1.82, 2.21, 2.23]}, "largest_move_of_a_host_atom_Å": 0.28, "the_cell's_moment_μB": 0, "highest_filled_orbital": {"eV": -0.01, "percent_on_the_guest": 0}, "lowest_empty_orbital": {"eV": 3.51, "percent_on_the_guest": 0}}, "0": {"nearest_atoms_Å": {"O": [0.98, 1.81, 2.21, 2.21]}, "largest_move_of_a_host_atom_Å": 0.26, "the_cell's_moment_μB": 1, "moment_on_the_guest_μB": 0.0, "highest_filled_orbital": {"eV": 2.55, "percent_on_the_guest": 0}, "lowest_empty_orbital": {"eV": 3.32, "percent_on_the_guest": 0}}}}, "DD-RSH-CAM": {"moments_and_shares": "Hirshfeld's and Voronoi's, in our DFT code", "by_charge": {"+1": {"nearest_atoms_Å": {"O": [0.98, 1.91, 2.17, 2.18]}, "largest_move_of_a_host_atom_Å": 0.31, "the_cell's_moment_μB": 0, "highest_filled_orbital": {"eV": -0.04, "percent_on_the_guest": 0}, "lowest_empty_orbital": {"eV": 4.24, "percent_on_the_guest": 0}}, "0": {"nearest_atoms_Å": {"O": [0.96, 1.95, 2.16, 2.17]}, "largest_move_of_a_host_atom_Å": 0.27, "the_cell's_moment_μB": 1, "moment_on_the_guest_μB": 0.0, "highest_filled_orbital": {"eV": 2.7, "percent_on_the_guest": 0}, "lowest_empty_orbital": {"eV": 4.04, "percent_on_the_guest": 0}}}}}, "structure": {"host": {"relaxed_in": "r²SCAN", "relaxed_by": "our DFT code", "cell": {"a": 5.285, "b": 5.195, "c": 7.74, "beta": 91.36}, "sites": [["W", "4e", 0.2458, 0.2352, 0.2141], ["O", "4e", 0.0393, 0.5369, 0.2825], ["O", "4e", 0.2482, 0.1853, 0.494], ["O", "4e", 0.469, 0.5314, 0.7175]], "starting_structure": "a calculated one from the Materials Project"}, "defect_in_r²SCAN": {"supercell_vectors_Å": [[0.0, -10.39, 0.0], [10.571, 0.0, 0.012], [5.093, -5.195, 7.743]], "the_16_nearest_atoms_from_the_guest_by_charge_Å": {"+1": [["O", -0.71, -0.69, 0.09], ["O", 1.23, 1.19, -0.25], ["O", 1.78, -1.38, 0.12], ["O", -1.38, 1.75, -0.34], ["W", 0.2, -2.53, -0.36], ["W", -2.57, 0.19, 0.14], ["W", 0.15, 2.72, -0.35], ["W", 2.87, 0.07, 0.18], ["O", 0.23, -2.13, -2.08], ["O", 0.12, 2.48, 1.8], ["O", -2.38, -0.12, -1.97], ["O", -2.5, 0.52, 1.86], ["O", 0.17, -2.7, 1.77], ["O", 2.81, 0.45, 1.89], ["O", 2.93, -0.09, -1.95], ["O", -1.36, -3.43, -0.28]]}}}, "notes": {"on all the methods": ["Charges from +1 to −1 were calculated, in a supercell of 64 atoms whose images lie 10.4 Å apart. There, at one mean-value k-point, away from Γ, VASP relaxed 33 defect structures with PBEsol, and then, with r²SCAN, the best at each charge that the defect held. A relaxation stops, often at its first step in the second functional, once it is predicted to gain under 4 meV more in the first or 8 meV in the second (16 after its first step), and that gain is counted. One that runs out of steps may have up to 50 meV left. The size correction (after Kumagai and Oba) uses a static permittivity of 10 to 61 by axis. Of the structures in PBEsol, 12 began from random places, at a charge of +1. Where PBEsol left other forms near the best there, the lowest few were relaxed in r²SCAN too. Last, one in PBEsol began from the best structure of a nearby charge. That stage found no clearly lower state that is counted.", "Only its likeliest places and some random ones were calculated, so a lower one may have been missed.", "Only the nearest neighbours are listed, so longer bonds may be left out.", "Every value leaves out spin–orbit coupling, which in r²SCAN narrows the host's gap by 0.05 eV (2%).", "The host was relaxed with its symmetry kept. On a coarser k-mesh that both codes took, VASP's gap with the supercell's PAW files differs from our DFT code's in HSE06 by −0.182 eV (−5.9%), and in DD-RSH-CAM by −0.275 eV (−7.0%). The conduction-band bottom is set by our DFT code's gap, so depths below it from VASP's cells would change by as much against VASP's own.", "DD-RSH-CAM's share of exact exchange comes from the electronic permittivity in r²SCAN, and wasn't made self-consistent. Fitted to the screening in the random-phase approximation on r²SCAN's bands, its inverse range is 1.33 Å⁻¹.", "The search can still miss a lower structure. In 91 settled defects of a random sample, twelve further random starting structures at each charge that they held lowered the least energy at some Fermi level by over 0.1 eV in 11, in r²SCAN's first supercell. The median of those falls was 0.4 eV (17% of the gap), and the largest 1.9 eV. Counting unstable charges too, 27 of 424 states fell by over 0.1 eV. This record's values include no such further random structures.", "To scale any error here, 0.1 eV is 3.2% of this crystal's gap in HSE06. The tests and other runs of ours that the methods' notes cite mostly used earlier builds of the programs."], "on r²SCAN": ["Aligned by the mean electrostatic potential, HSE06's valence-band top lies 0.67 eV below r²SCAN's, and its conduction-band bottom 0.33 eV above r²SCAN's, whose gap is 2.10 eV with the supercell's settings. Unless it is said below, a deep level stays put while those edges move, so its depth changes by that edge's shift.", "With r²SCAN, VASP also relaxed the states that are stable or nearly so in a larger supercell, of 160 atoms whose images lie 13.9 Å apart, and corrected them likewise. That changed their energies by −0.03 eV at +1. The results include those changes, while the structures are the first cell's. Any other charge takes the change of the nearest one that was repeated. Counting from the valence-band top, the first cell alone gave (+1/0) shallow, about 0.013 eV from the conduction-band bottom by a hydrogen-like model.", "The level (+1/0) is shallow: no deeper state of its electron was found by a search that began in PBEsol, and a hydrogen-like model with a calculated band mass of 0.77 free-electron masses binds it by roughly 0.013 eV.", "At a charge of +1, it has 1 O at 1.00 Å.", "With the Fermi level at the valence-band top, the formation energy is 5.55 eV at a charge of −1. By these runs that charge is never stable, and in a larger cell the defect may not keep it.", "H₂ is taken as no richer than at 1000 K and 1 bar, and all else is at 0 K. With the Fermi level less than 2.50 eV above the valence-band top its energy is below zero, so it would form until it had pushed the Fermi level back.", "In such a compound of W, HSE06's gap may be too wide as well as too narrow, and the levels' depths err with it. The edges' error also passes into the formation energies of charged states, and of those with a shallow or localised carrier.", "The chemical potentials rest on energies at 0 K in r²SCAN, by our DFT code, of the elements, the host and any competing phases, each relaxed within its symmetry and searched for lower magnetic states in small cells. Those phases were picked from lists of known and predicted crystals by earlier calculations and learned potentials' estimates, so one may have been missed. Unmeasured cells that seem to be only the host with a little of the guest weren't counted."], "on HSE06": ["Our DFT code then relaxed the perfect cell and three of the defect's structures in HSE06, on the same lattice. The perfect cell's atoms moved by up to 0.07 Å, which gained 0.28 eV, and the defect's structures were given the same moves beforehand. The valence-band top and the gap of 3.17 eV are HSE06's by our DFT code for the crystal's own cell, whose atoms were relaxed likewise, but on a k-mesh and with its symmetry kept. That widened the gap by 0.06 eV.", "A carrier that is widely spread in r²SCAN isn't shown to be localised in the hybrid. Such an electron's level is less sure.", "At each structure's end our DFT code searched for a lower electronic state, with the net spin free. The atoms were held in that search, so it can miss a state that is lower only once they have moved. For the states that count it found none more than 0.03 eV lower.", "With r²SCAN, VASP also relaxed the states that are stable or nearly so in a larger supercell, of 160 atoms whose images lie 13.9 Å apart, and corrected them likewise. That changed their energies by −0.03 eV at +1. HSE06 wasn't run in that cell, and its energies at those charges are given the same changes. Any other charge takes the change of the nearest one that was repeated.", "As the Fermi level rises through the gap, the defect's charge goes from +1 to 0. (+1/0) lies 2.95 eV above the valence-band top and 0.21 eV below the conduction-band bottom. No negative state was found to be stable in the gap.", "Counting from the valence-band top, the study from r²SCAN's energies, in HSE06's gap of 3.10 eV on r²SCAN's structure, has (+1/0) shallow, about 0.013 eV from the conduction-band bottom by a hydrogen-like model.", "At a charge of +1, it has 1 O at 0.97 Å. At a charge of 0, with one unpaired electron and 81% of the atoms' spin on seven W, it has 1 O at 0.98 Å.", "The defect's own relaxation in HSE06 gained 0.09 eV at +1, 0.31 eV at 0 and 0.05 eV at −1.", "From H₂ gas at 1000 K and 1 bar, whatever else that would form, H⁺ costs −2.57 eV with the Fermi level at the valence-band top.", "The following capture's numbers are only for information, and aren't settled, since a carrier has a wide orbital, which so small a cell confines. At a charge of 0 the defect can capture a hole from the valence-band top, which frees 2.95 eV. The atoms then move, by 2.9 amu^½ Å in mass-weighted distance, and give 0.44 eV to phonons, so the emission peaks at 2.51 eV. Of that relaxation, 0.15 eV is the correction for the cell's size, mostly for the ions' polarisation beyond it. The motion and its forces are only those within the cell. By the forces that set off that motion, the phonons' mean energy is 47 meV, and so the Huang–Rhys factor is 9.4. That makes the band 0.34 eV wide at half its height in the cold, and 0.40 eV at 300 K. The two states' parabolas cross 3.6 eV up, which is the classical barrier to capture without light. Any error in HSE06's gap passes into these energies.", "In such a compound of W, HSE06's gap may be too wide as well as too narrow, and the levels' depths err with it."], "on DD-RSH-CAM": ["Our DFT code then relaxed the perfect cell and three of the defect's structures in DD-RSH-CAM, on the same lattice. The perfect cell's atoms moved by up to 0.17 Å, which gained 1.22 eV, and the defect's structures were given the same moves beforehand. The valence-band top and the gap of 3.86 eV are DD-RSH-CAM's by our DFT code for the crystal's own cell, whose atoms were relaxed likewise, but on a k-mesh and with its symmetry kept. That narrowed the gap by 0.04 eV. DD-RSH-CAM's share of exact exchange falls from 100% at short range to 19% at long range, which is the inverse of the crystal's electronic permittivity, and is half way between at 0.4 Å. Where a band edge is made of d levels whose shell isn't full, DD-RSH-CAM's gap can be far too wide: by 1 to 3 eV in the monoxides from MnO to NiO (Liu et al., 2020, J. Phys.: Condens. Matter 32, 015502). In our tests it is 0.7 eV too wide in TiO₂, whose shell is empty, and in LiCoO₂, whose cobalt has no moment, it is 6.5 eV where HSE06 gives 4.2.", "A carrier that is widely spread in r²SCAN isn't shown to be localised in the hybrid. Such an electron's level is less sure.", "At each structure's end our DFT code searched for a lower electronic state, with the net spin free. The atoms were held in that search, so it can miss a state that is lower only once they have moved. For the states that count it found none more than 0.03 eV lower.", "With r²SCAN, VASP also relaxed the states that are stable or nearly so in a larger supercell, of 160 atoms whose images lie 13.9 Å apart, and corrected them likewise. That changed their energies by −0.03 eV at +1. DD-RSH-CAM wasn't run in that cell, and its energies at those charges are given the same changes. Any other charge takes the change of the nearest one that was repeated.", "As the Fermi level rises through the gap, the defect's charge goes from +1 to 0. (+1/0) lies 3.38 eV above the valence-band top and 0.48 eV below the conduction-band bottom. No negative state was found to be stable in the gap.", "Counting from the valence-band top, the study from r²SCAN's energies, in HSE06's gap of 3.1 eV, has (+1/0) shallow, about 0.013 eV from the conduction-band bottom by a hydrogen-like model.", "At a charge of +1, it has 1 O at 0.98 Å. At a charge of 0, with one unpaired electron and 73% of the atoms' spin on six W, it has 1 O at 0.96 Å.", "The defect's own relaxation in DD-RSH-CAM gained 0.39 eV at +1, 0.72 eV at 0 and 0.15 eV at −1.", "From H₂ gas at 1000 K and 1 bar, whatever else that would form, H⁺ costs −3.24 eV with the Fermi level at the valence-band top.", "The following capture's numbers are only for information, and aren't settled, since a carrier has a wide orbital, which so small a cell confines. At a charge of 0 the defect can capture a hole from the valence-band top, which frees 3.38 eV. The atoms then move, by 2.8 amu^½ Å in mass-weighted distance, and give 0.46 eV to phonons, so the emission peaks at 2.92 eV. Of that relaxation, 0.16 eV is the correction for the cell's size, mostly for the ions' polarisation beyond it. The motion and its forces are only those within the cell. By the forces that set off that motion, the phonons' mean energy is 48 meV, and so the Huang–Rhys factor is 9.5. That makes the band 0.35 eV wide at half its height in the cold, and 0.41 eV at 300 K. The two states' parabolas cross 4.7 eV up, which is the classical barrier to capture without light. Any error in DD-RSH-CAM's gap passes into these energies."]}, "run_times": ["HSE06 single point, with a search for lower states, in our DFT code, 2 runs (64 to 65 atoms): 101 to 358 s each on 8 vCPUs (AMD EPYC).", "HSE06 relaxation, with a search for lower states, in our DFT code, 4 runs (64 to 65 atoms): 196 to 3,332 s each on 8 vCPUs (AMD EPYC, Intel Xeon).", "HSE06 band edges of the host in our DFT code (16 atoms): 20 s on 16 vCPUs (AMD EPYC).", "HSE06 relaxation of the host's own cell in our DFT code (16 atoms): 77 s on 8 vCPUs (AMD EPYC).", "HSE06 band edges of the host in our DFT code (16 atoms): 58 s on 8 vCPUs (Intel Xeon).", "DD-RSH-CAM single point, with a search for lower states, in our DFT code, 2 runs (64 to 65 atoms): 324 to 504 s each on 8 vCPUs (AMD EPYC, Intel Xeon).", "DD-RSH-CAM relaxation, with a search for lower states, in our DFT code, 4 runs (64 to 65 atoms): 326 to 1,573 s each on 8 vCPUs (AMD EPYC, Intel Xeon).", "DD-RSH-CAM band edges of the host in our DFT code (16 atoms): 30 s on 16 vCPUs (AMD EPYC).", "DD-RSH-CAM relaxation of the host's own cell in our DFT code (16 atoms): 395 s on 8 vCPUs (Intel Xeon).", "DD-RSH-CAM band edges of the host in our DFT code (16 atoms): 154 s on 8 vCPUs (Intel Xeon).", "HSE06 single point of a reference in our DFT code (2 atoms): 5 s on 8 vCPUs (AMD EPYC).", "DD-RSH-CAM single point of a reference in our DFT code (2 atoms): 6 s on 8 vCPUs (AMD EPYC).", "r²SCAN single point, with a search for lower states, in our DFT code, 2 runs (64 to 65 atoms): 69 to 82 s each on 8 vCPUs (Intel Xeon).", "r²SCAN single point of a reference in our DFT code (2 atoms): 4 s on 8 vCPUs (AMD EPYC)."]}